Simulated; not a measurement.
{"formula": "CsBrCl", "space_group": "I4/mmm", "property": "effective masses", "method": {"name": "r²SCAN+rVV10 without spin–orbit coupling or phonons, as the bare bands' conductivity masses, averaged over each edge's carriers at 300 K", "program": "The DFT code and BoltzTraP2 26.3.1", "known_error": "In our tests against HSE06 with spin–orbit coupling, r²SCAN's mean masses were 8% off for the electrons of 12 semiconductors and 13% off for the holes of nine, which were mostly too light."}, "notes": ["A carrier's mass is the harmonic mean over directions.", "The distance to the next band is the least at one k-point, among the states within 0.1 eV of the edge.", "Coordinates of k are in the reciprocal axes of the conventional cell.", "The remaining notes are on the crystal's structure and ground state.", "The gap of a halide in r²SCAN+rVV10 is typically 25 to 35% too narrow, by our tests."], "structure": {"cell": {"a": 4.718, "c": 21.381}, "sites": [["Cs", "4e", 0, 0, 0.1513], ["Br", "4e", 0, 0, 0.4427], ["Cl", "4e", 0, 0, 0.3108]], "relaxed_in": "r²SCAN+rVV10", "starting_structure": "a calculated one, made by putting other elements into a structure from the Materials Project or the Crystallography Open Database and relaxing it with the learned potential PET-OMat"}, "values": {"electron_mass_mₑ": 2.1, "electron_masses_by_direction_mₑ": {"in the ab plane": 9.7, "along c": 0.81}, "electron_density_of_states_mass_mₑ": 3.2, "effective_density_of_conduction_states_at_300_K_per_cm3": 1.4e+20, "conduction_bottom_at": "zone-boundary point k = (0, 0, 1)", "distance_to_the_next_conduction_band_eV": 2.31, "hole_mass_mₑ": 1.4, "hole_masses_by_direction_mₑ": {"in the ab plane": 13, "along c": 0.5}, "hole_density_of_states_mass_mₑ": 5.3, "effective_density_of_valence_states_at_300_K_per_cm3": 3.1e+20, "valence_top_at": "zone-boundary point k = (0, 0, 1)", "distance_to_the_next_valence_band_eV": 0.04}, "ground_state": {"method": "r²SCAN+rVV10", "program": "dft", "energy_above_hull_meV_per_atom": 25, "magnetic_order": "none"}, "run_times": {"this_property": ["r²SCAN+rVV10 single point with band energies, 2 runs (6 atoms, 75 k-points): 5 s (bands at 1 k-point) and 6 s (bands at 30 k-points) on 4 vCPUs (AMD EPYC).", "r²SCAN+rVV10 single point with band energies, 5 runs (6 atoms, 75 k-points): from 4 s (bands at 216 k-points) to 11 s (bands at 320 k-points) on 16 vCPUs, summing to 32 s.", "BoltzTraP2, band interpolation and Boltzmann transport (6 atoms, 6 bands, 608 irreducible k-points): 16 s on 4 vCPUs (Intel Xeon).", "Together these used 10 vCPU-minutes."]}}